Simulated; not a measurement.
{"step": "Mo(N(CH3)2)(NH2)* → Mo(HN(CH3)2)(NH)*", "face": "β-Mo₂N(001)", "about": "Part of a network of reactions for the thermal atomic layer deposition of Mo2N on itself. The slab was cut from the crystal at rev-vdW-DF2's lattice (a = 4.244, c = 7.987 Å), and is 10.3 Å thick, with its lowest 67% of atoms held and Mo and N outermost. In rev-vdW-DF2 it had the lowest surface energy of 12 endings with the film's own formula, of 8 low-index faces that aren't polar, each in its smallest cell. In rev-vdW-DF2's tests of this slab with Cl, CO and an adatom, a finer k-mesh than the energies' moved an energy of adsorption by up to 0.03 eV (1.3%), a wider cell (where the site was the same) by 0.01 eV (0.4%), and more held layers by 0.01 eV (0.6%), where the percentages are of those energies' mean size. In rev-vdW-DF2 3.5% of the bulk crystal's phonon modes are imaginary, down to 125i cm⁻¹, so it may distort, though this slab didn't. By that functional's static energies this ending would take up more N wherever the film is stable, so a lone fragment here binds to a face that would probably be partly covered. Vibrations are taken on a rigid slab, so by the reduced mass the stretch of a bond to one of its N, other than H's, can be a quarter or more too low. The film is taken to be this form of the crystal, though it may grow in another, or be amorphous.", "method": "Plane-wave PAW DFT in our DFT code. rev-vdW-DF2 made the structures and vibrations, from starts that learned potentials proposed, and r²SCAN+rVV10, optB88-vdW and RPBE are single points on those structures. optB88-vdW is close kin to rev-vdW-DF2, so their agreement shows little, and RPBE has no dispersion, so it binds large fragments too weakly. A star marks what is adsorbed. Each fragment is alone in its cell on a clean face, where a film that grows is crowded and rough. Energies are electronic, with no zero-point energy unless they say so. The slab is Mo72N36, with its lowest 72 atoms held, in a cell of 1.08 nm² by 30 Å, with a dipole correction. Its k-mesh is 2×2 shifted for structures and 3×3 shifted for energies, which are extrapolated from a Gaussian smearing of 0.2 eV. Each energy had a search for lower electronic states. rev-vdW-DF2's also tested for a magnet, and the other methods have spin only where it found one. Wavenumbers are with the slab held still, so by the reduced mass the stretch of a bond to one of its atoms is too low, by up to about half where that atom is much the lighter. Reactants and products are each at their lowest found, and apart, from runs that aren't among those timed here. Atoms count as bonded within 1.22 times the sum of their covalent radii plus 0.1 Å, and hollows of different stacking aren't told apart.", "search": "The learned potential PET-MAD began 18 scans and 40 guesses with the bonds half made, and refined the lowest, which it also tried at 24 other places. Another learned potential climbed from 32 copies of the lowest tops. DFT tried 3 of the lowest paths, and a lower one may exist. Moves between sites and conformers are taken to be faster than the step. One calculator jumped between all these structures, which is the likely cause of any warning on its trajectory's energy.", "known_errors": ["Against 15 barriers of small molecules on Ru, Rh, Ir and NiAl, derived from measurements (three are those of functionals that match molecular beams, one of them RPBE), the mean absolute error was 0.41 eV (46% of the mean size) in rev-vdW-DF2, 0.50 (55%) in r²SCAN+rVV10, 0.35 (39%) in optB88-vdW and 0.16 (18%) in RPBE. On average rev-vdW-DF2 put the 7 from the gas 0.56 eV (77%) too low, the 5 splittings on the surface 0.29 eV (31%) too low and the 3 recombinations 0.28 eV (22%) too high. In rev-vdW-DF2, 29 differences between them of over 0.2 eV (0.87 on average) were 58% off, and 86% had the right sign. So rev-vdW-DF2 missed our pass mark (0.2 eV and 25%, with differences under 50% off and 85% right in sign). RPBE met it. Trends between faces are barely tested. No measured case had a halogen, a precursor or a large ligand, or was on Mo or a silicide.", "In all 26 whole reactions that were checked against tabulated enthalpies (of metal halides, carbonyls and RuO₄), all four methods put the way from the gaseous precursor to the film too far uphill, by a mean 1.6 to 1.9 eV a molecule (47% to 57% of the mean size). Their spread doesn't show this error, and how it's shared among the steps is unknown.", "A random 162 steps were searched again on PET-MAD alone, about three times as hard and from another seed. In rev-vdW-DF2 its top was over 0.1 eV lower (about 14% of a typical barrier) in 24, and that much higher in 11. Only 10 of the lower ones were converged saddles that lead to the products, and those were at most 0.5 eV lower.", "As a test of the program alone, VASP made r²SCAN+rVV10 single points on the same structures for 1099 steps of smaller fragments without spin. Its barriers differed from our DFT code's by a mean 0.004 eV (0.6% of their mean size), and by at most 0.03."], "outcome": "The top is a saddle that was converged on DFT's forces, with a negative curvature along its mode. DFT relaxations from its two sides gave the structures before and after it. Those could stop at 0.05 eV/Å, so either may be a shelf and no true minimum.", "top_above_the_reactants_eV": {"rev-vdW-DF2": 2.04, "r²SCAN+rVV10": 2.1, "optB88-vdW": 2.13, "RPBE": 1.63, "range": "0.50 eV, 25% of their mean size (0.09 eV without RPBE)"}, "reaction_energy_eV": {"rev-vdW-DF2": 0.88, "r²SCAN+rVV10": 0.97, "optB88-vdW": 0.94, "RPBE": 0.62, "range": "0.35 eV, 41% of their mean size (0.09 eV without RPBE)", "signs": "agree"}, "rates": {"about": "By transition-state theory, at kT/h over the highest in free energy of the top and the two sides, with no tunnelling, diffusion or count of equivalent paths. Where two fragments meet, a constant is per site, and is to be multiplied by both coverages. The adsorbate's atoms vibrate harmonically on a rigid slab, with imaginary modes and those under 50 cm⁻¹ raised to that, which understates the entropy of what is loosely bound.", "°C": [200, 300, 400], "forward": {"rev-vdW-DF2_zero_point_change_to_the_top_eV": -0.15, "rev-vdW-DF2_prefactor_over_the_top_at_300_°C_per_s": "8.0e+13", "log10_rate_constant_per_s": {"rev-vdW-DF2": [-6.3, -2.7, -0.2], "r²SCAN+rVV10": [-6.9, -3.2, -0.6], "optB88-vdW": [-7.2, -3.5, -0.8], "RPBE": [-1.9, 0.9, 2.9], "range": [5.3, 4.4, 3.7], "range_without_RPBE": [0.9, 0.8, 0.6]}}, "backward": {"rev-vdW-DF2_zero_point_change_to_the_top_eV": -0.17, "rev-vdW-DF2_prefactor_over_the_top_at_300_°C_per_s": "7.3e+12", "log10_rate_constant_per_s": {"rev-vdW-DF2": [2.3, 4.2, 5.5], "r²SCAN+rVV10": [2.6, 4.4, 5.7], "optB88-vdW": [1.9, 3.9, 5.2], "RPBE": [3.8, 5.4, 6.6], "range": [1.9, 1.5, 1.4], "range_without_RPBE": [0.7, 0.5, 0.5]}}}, "in_rev-vdW-DF2": {"apart": {"Mo(N(CH3)2)(NH2)*": "Mo to 4 Mo; N to 1 Mo (×2)", "Mo(HN(CH3)2)(NH)*": "Mo to 4 Mo; N to 2 Mo"}, "along_the_path": {"before": {"eV_against_the_top_on_the_structures_mesh": -1.6, "parting_N11–H12_Å": 1.03, "forming_N6–H12_Å": 3.81, "bonded": "Mo to 4 Mo; N to 1 Mo"}, "top": {"eV_against_the_top_on_the_structures_mesh": 0.0, "parting_N11–H12_Å": 1.3, "forming_N6–H12_Å": 1.35, "bonded": "Mo to 5 Mo; N to 1 Mo"}, "after": {"eV_against_the_top_on_the_structures_mesh": -1.04, "parting_N11–H12_Å": 3.67, "forming_N6–H12_Å": 1.03, "bonded": "Mo to 4 Mo; N to 2 Mo"}}, "at_the_top": {"bonds_to_the_slab_Å": {"Mo1–Mo(s)": [2.35, 2.62, 2.71, 3.02, 3.37], "N11–Mo(s)": [2.09]}, "own_bonds_Å": {"Mo1–N6": 2.14, "C2–N6": 1.46, "N6–C7": 1.46, "Mo1–N11": 2.08, "Mo1–H12": 2.1, "N6–H12": 1.35, "N11–H12": 1.3}, "bader_charge_e": -0.2, "bader_charges_e": {"Mo1": 0.71, "C2": 0.34, "N6": -1.1, "C7": 0.33, "N11": -1.23}, "work_function_eV": {"clean": 4.15, "with_it": 3.78}, "d_band_centre_of_the_bonded_atoms_when_clean_eV": -0.33, "largest_move_of_a_slab_atom_Å": 0.19, "wavenumbers_cm-1": "1519i 57 64 79 98 133 161 191 224 228 251 278 319 461 540 562 646 797 917 1037 1065 1119 1139 1216 1386 1408 1416 1428 1440 1454 1460 1559 2869 2880 2910 2925 2976 2986 3318", "structure_Å": "Mo1 0.00 0.00 1.28; C2 -1.34 -1.72 3.60; H3 -2.36 -1.29 3.64; H4 -1.12 -2.18 4.58; H5 -1.33 -2.51 2.83; N6 -0.34 -0.71 3.27; C7 -0.18 0.29 4.32; H8 -1.11 0.87 4.47; H9 0.09 -0.18 5.29; H10 0.62 1.00 4.06; N11 1.76 -0.90 1.90; H12 0.87 -1.13 2.82; H13 2.55 -0.40 2.34; Mo(s) 0.52 0.21 -2.04; Mo(s) 1.96 1.70 -0.27; Mo(s) -1.03 -1.38 -0.32; Mo(s) 1.96 -1.20 -0.15; Mo(s) -1.00 1.89 -0.22"}}, "run_times": ["a search for a fragment's poses with the learned potential PET-MAD (121 atoms): 1,514 s on 16 vCPUs (Intel Xeon).", "a search for a step's saddles with the learned potential PET-MAD (121 atoms): 1,750 s on 16 vCPUs (AMD EPYC).", "rev-vdW-DF2 search for a saddle and its ends in our DFT code, with the learned potential PET-MAD choosing the steps, 2 runs (121 atoms): 1,117 to 1,461 s each on 16 vCPUs (AMD EPYC).", "rev-vdW-DF2 relaxation of a slab in our DFT code (108 atoms): 56 s on 16 vCPUs (AMD EPYC).", "rev-vdW-DF2 single point on a slab in our DFT code, with a search for lower electronic states, 3 runs (108 to 121 atoms): 44 to 733 s each on 16 vCPUs (AMD EPYC, Intel Xeon).", "r²SCAN+rVV10 single point on a slab in our DFT code, with a search for lower electronic states, 2 runs (108 to 121 atoms): 206 to 342 s each on 16 vCPUs (AMD EPYC, Intel Xeon).", "optB88-vdW single point on a slab in our DFT code, with a search for lower electronic states, 2 runs (108 to 121 atoms): 107 to 126 s each on 16 vCPUs (AMD EPYC, Intel Xeon).", "RPBE single point on a slab in our DFT code, with a search for lower electronic states, 2 runs (108 to 121 atoms): 61 to 214 s each on 16 vCPUs (AMD EPYC, Intel Xeon).", "searches for saddles and their ends with a learned potential, and not DFT (121 atoms): 25 s on one shared H100.", "rev-vdW-DF2 force constants of an adsorbate by finite differences in our DFT code, 3 runs (121 atoms): 850 to 1,899 s each on 16 vCPUs (AMD EPYC, Intel Xeon)."]}